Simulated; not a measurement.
{"formula": "Cs4Pa3Ge4O17", "space_group": "C2/m", "property": "relaxed structure and formation energy", "method": {"name": "r²SCAN", "program": "dft", "known_error": "On compounds of Pa to Cm in our tests, with or without rVV10, it missed over 50 measured formation enthalpies by 0.07 to 0.08 eV per atom and 147 volumes by 2.2% on average. Its competing phases and elements may have used any of our builds. Put on one zero, their energies agreed within 0.13 meV per atom in nine of ten, but about one magnetic run in fifty ended in another state."}, "notes": ["A learned potential took the relaxation's first steps, and DFT finished it. No distortion of lower symmetry was looked for, except any that an order of spins or orbitals brings, so the crystal may be unstable against one.", "The values with spin–orbit coupling rest on a further run, with no atom moved and the spins started along c. All the others leave it out. With Pa to Cm we haven't tested the coupling's effect on the formation energy against measurement, and it can differ much between functionals and between programs.", "The hull is built from a list of measured and predicted phases of these elements, in the same method. Most of those were relaxed by a learned potential and then loosely by DFT, which in a few left the potential's cell as it was.", "In our tests the cohesive energies of Th to Cm missed by up to 1 eV per atom.", "The states at the Fermi level are averaged over about 0.1 eV.", "A label such as Cs1 counts that element's sites, in the structure's order.", "The formation energy is relative to bcc Cs, tetragonal Pa, diamond Ge and O₂ molecules.", "Our list of phases has no other structure of this formula, so none was compared.", "Few compounds of Pa have been made, so a missing competing phase is likelier than usual.", "Protactinium has no stable isotope, so this crystal is radioactive.", "Without a U, r²SCAN can turn an insulating oxide or halide with moments into a metal.", "r²SCAN can give a metal moments that are too large, or that the real one lacks, and can choose the wrong order."], "caution": "Some of these results are doubtful; see the notes after them.", "values": {"formation_energy_eV_per_atom": -2.655, "energy_above_hull_meV_per_atom": 0, "cohesive_energy_eV_per_atom": 5.71, "band_gap_eV": 0.0, "states_at_fermi_level_per_eV_per_atom": 0.43, "unenhanced_sommerfeld_coefficient_mJ_per_K2_per_mol_of_atoms": 1.02, "density_g_per_cm3": 5.48, "volume_Å3_per_atom": 19.35, "magnetic_order": "ferromagnetic", "kind_of_order_is_decided_in_this_method": false, "net_moment_μB_per_formula_unit": 1.0, "formation_energy_with_spin_orbit_eV_per_atom": -2.665, "band_gap_with_spin_orbit_eV": 0.0, "states_at_fermi_level_with_spin_orbit_per_eV_per_atom": 0.41, "dimensions_of_bonding": 3, "is_polar": false, "nearest_neighbours_Å": {"Ge–O": 1.74, "Pa–O": 2.13, "Cs–O": 3.01}, "neighbours": {"Cs1": "10 O at 3.17 to 3.85 Å and 4 Ge (2 at 3.74 and 2 at 3.81 Å) [2 more O at 4.46 Å]", "Cs2": "9 O at 3.01 to 3.80 Å [4 more O at 4.03 Å]", "Pa1 and Pa2": "6 O at 2.13 to 2.26 Å [PaO₆ octahedron, angles 86 to 93°]", "Ge": "4 O (2 at 1.74, 1 at 1.75 and 1 at 1.77 Å) [GeO₄ tetrahedron, angles 105 to 113°]", "O1": "2 Pa at 2.13 Å (180° apart)", "O2": "2 Pa at 2.14 and 2.15 Å (141° apart) and 1 Cs at 3.33 Å", "O3": "2 Ge at 1.77 Å (134° apart) and 3 Cs (1 at 3.01, 1 at 3.56 and 1 at 3.61 Å)", "O4 and O5": "1 Ge at 1.74 to 1.75 Å, 1 Pa at 2.24 Å and 2 Cs at 3.16 to 3.28 Å", "O6": "1 Ge at 1.74 Å, 1 Pa at 2.26 Å and 3 Cs (1 at 3.21, 1 at 3.74 and 1 at 3.80 Å)"}, "shortest_distances_of_other_pairs_Å": {"Ge–Ge": 3.27, "Pa–Ge": 3.69, "Cs–Pa": 3.97}, "lowest_mixture_of_other_formulas": [{"formula": "Cs4PaGe8O20", "space_group": "P2_1/c", "share_of_atoms": 0.57, "formation_energy_eV_per_atom": -2.098, "structure_is_by_analogy": true}, {"formula": "CsPaO3", "space_group": "Fd-3m", "share_of_atoms": 0.369, "formation_energy_eV_per_atom": -3.303, "structure_is_from": "our own calculations"}, {"formula": "Pa2O5", "space_group": "R-3m", "share_of_atoms": 0.057, "formation_energy_eV_per_atom": -3.848, "structure_is_from": "our own calculations"}, {"formula": "Ge", "share_of_atoms": 0.005}], "energy_above_that_mixture_meV_per_atom": -23}, "structure": {"cell": {"a": 11.921, "b": 7.855, "c": 12.126, "beta": 107.34}, "sites": [["Cs", "4i", 0.3176, 0, 0.4833], ["Cs", "4i", 0.3471, 0, 0.0695], ["Pa", "2a", 0, 0, 0], ["Pa", "4i", 0.0469, 0, 0.6841], ["Ge", "8j", 0.1622, 0.2917, 0.234], ["O", "2c", 0, 0, 0.5], ["O", "4i", 0.0863, 0, 0.8689], ["O", "4i", 0.3978, 0, 0.7907], ["O", "8j", 0.0934, 0.195, 0.3262], ["O", "8j", 0.1267, 0.1971, 0.098], ["O", "8j", 0.1868, 0.1989, 0.6973]], "relaxed_in": "r²SCAN", "before_relaxation": {"source": "a guess, made by putting other elements into another crystal's structure, and relaxing or resizing it with learned potentials", "space_group": "C2/m", "cell": {"a": 11.896, "b": 7.819, "c": 12.109, "beta": 107.26}, "sites": [["Cs", "4i", 0.3141, 0, 0.4871], ["Cs", "4i", 0.3474, 0, 0.0679], ["Pa", "2a", 0, 0, 0], ["Pa", "4i", 0.0475, 0, 0.684], ["Ge", "8j", 0.1624, 0.2904, 0.2333], ["O", "2c", 0, 0, 0.5], ["O", "4i", 0.0858, 0, 0.8695], ["O", "4i", 0.3968, 0, 0.7921], ["O", "8j", 0.0921, 0.1919, 0.3248], ["O", "8j", 0.1263, 0.1948, 0.0968], ["O", "8j", 0.1857, 0.1996, 0.6976]]}}, "notes_on_the_results": {"notes": ["Through its 6 O, each Pa shares corners with 2 Pa (Pa–O–Pa 141 to 180°) and 4 Ge. Through its 4 O, Ge shares corners with 3 Pa and 1 Ge (Ge–O–Ge 134°). That count leaves out Cs.", "The relaxed crystal is itself among the listed phases, one built by analogy with a form of Cs₄U₃Si₄O₁₇.", "The magnetic order is undecided, since the lowest states are too close to rank with confidence.", "Any gap is under 0.05 eV. Its Fermi level lies less than 0.1 eV above a gap of about 3.5 eV, with 1 electron between them for every 28 atoms, and about 0.1 eV below a gap of about 0.6 eV, with 2 holes between them for every 28 atoms. A functional without exact exchange, or a high symmetry, can spread out a carrier that the real crystal traps."]}, "run_times": {"relaxation_and_ground_state": ["The learned potential PET-MAD, first guess at the structure, which DFT may not use (28 atoms): 18 s on 4 vCPUs (AMD EPYC).", "r²SCAN single point, 23 runs: from 14 s (28 atoms, 24 k-points, spin-polarised) to 2.9 min (56 atoms, 96 k-points, spin-polarised) on 16 vCPUs, summing to 20 min.", "r²SCAN relaxation (28 atoms, 72 k-points, spin-polarised, 5 steps): 91 s on 16 vCPUs (Intel Xeon).", "r²SCAN single point with band energies, 2 runs (28 atoms, 192 k-points, spin-polarised): 88 s (bands at 34 k-points) and 1.8 min (bands at 149 k-points) on 16 vCPUs (Intel Xeon).", "r²SCAN single point with density of states (28 atoms, 32 k-points, 256-point k-mesh for the density of states, spin-polarised): 50 s on 16 vCPUs (Intel Xeon).", "r²SCAN+SOC single point with density of states (28 atoms, 32 k-points, 256-point k-mesh for the density of states): 3.8 min on 16 vCPUs (Intel Xeon).", "Together these used 7.9 vCPU-hours."]}}